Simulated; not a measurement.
{"formula": "Co7Ru", "space_group": "Fm-3m", "property": "plasma frequency and Fermi velocity", "method": {"name": "r²SCAN", "program": "The DFT code and BoltzTraP2 26.3.1", "known_error": "In our tests on 28 metals, its plasma frequencies missed the measured ones by 13% in the median and were mostly too high, most of all in the magnets Fe and FeSn, at 1.7 and 2.6 times the measured."}, "notes": ["BoltzTraP2 interpolated the bands from 195 irreducible k-points. The sums over the Fermi surface are at 300 K, without spin–orbit coupling. The plasma frequency is Drude's, unscreened. All electrons are taken to have one mean free path λ, which isn't calculated. Correlations that make electrons heavier are left out.", "These are the figures of the magnetic order that is given, and can change much with that order.", "The remaining notes are on the crystal's structure and ground state.", "r²SCAN puts the magnetic metals Cr, Fe and Co too low in energy beside many of their compounds, so one that has been made can seem unstable, most of all where that element is among its competing phases.", "r²SCAN can give a metal moments that are too large, or that the real one lacks, and can choose the wrong order."], "caution": "The crystal's structure or ground state is in some doubt; see the notes after the results.", "values": {"plasma_frequency_eV": 5.58, "rms_fermi_velocity_1e5_m_per_s": 4.6, "resistivity_times_mean_free_path_1e-16_ohm_m2": 8.74, "spin_polarisation_of_current_percent": 22}, "structure": {"cell": {"a": 7.149}, "sites": [["Co", "4a", 0, 0, 0], ["Co", "24d", 0, 0.25, 0.25], ["Ru", "4b", 0.5, 0.5, 0.5]], "relaxed_in": "r²SCAN", "starting_structure": "a calculated one from the Alexandria database"}, "ground_state": {"method": "r²SCAN", "program": "dft", "energy_above_hull_meV_per_atom": 70, "magnetic_order": "ferromagnetic"}, "notes_on_the_results": {"notes": ["The mean plasma frequency is 4.37 eV for the majority spin and 3.48 eV for the minority spin, which add in squares. In these sums the two spins have 0.17 and 0.47 states per eV and atom, with root-mean-square velocities of 6.94 and 3.35 × 10⁵ m/s. With one relaxation time, the current's spin polarisation is 22%, in favour of the majority spin.", "The remaining notes are on the crystal's structure and ground state.", "The ground state leaves out spin–orbit coupling, which is strong on Ru, and can change or remove the moments, and with them the order and any gap."]}, "run_times": {"this_property": ["r²SCAN single point with band energies, 2 runs (8 atoms, 1,024 k-points, spin-polarised): 31 s (bands at 35 k-points) and 41 s (bands at 84 k-points) on 4 vCPUs (Intel Xeon).", "r²SCAN single point with band energies, 3 runs (8 atoms, 1,024 k-points, spin-polarised): from 20 s (bands at 195 k-points) to 31 s (bands at 320 k-points) on 16 vCPUs (Intel Xeon), summing to 78 s.", "BoltzTraP2, band interpolation and Boltzmann transport, 3 runs (8 atoms): from 46 s (20 bands, 35 irreducible k-points) to 47 s (21 bands, 84 irreducible k-points) on 4 vCPUs (Intel Xeon), summing to 2.3 min.", "Together these used 35 vCPU-minutes."]}}